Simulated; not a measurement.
{"series": "Loss of SiH3 from Te(SiH3)Z as a radical, in the gas", "what_changes": "the ligand Z, which stays", "about": "These values are gathered from the members' own records, and the series may have further members that aren't given here. A pair of members is compared in the methods that have both. The methods disagree on it if two put it in opposite orders, each by more than any stated margin, and it's otherwise too close to tell if one is within that margin. Signs are counted likewise. A percentage is null where the mean size is within the margin. Agreement between methods doesn't show that they're right.", "quantities": [{"quantity": "the reaction's enthalpy at 298 K, in kJ/mol", "methods_and_checks": ["Single points, in Gaussian bases, on PBE0-D3(BJ) structures, with shared vibrational and spin–orbit terms. CCSD(T) is in a triple-zeta basis, with MP2's correction to quadruple zeta. A member may never have been made. The check that follows covers only the members that are marked as within it. On 36 measured main-group bond enthalpies (nearly all to H, halogens or alkyls, and none of them to Ga or In), ωB97M-V is off by a mean of 10 kJ/mol (3.1%), and passes the marks that were set beforehand."], "members": [{"member": "TeH(SiH3) (Z = H)", "note": "It's within the check. TeH has a degenerate ground state, whose spin–orbit lowering (about 22 kJ/mol to first order) is treated only roughly, and may be missed in part or wholly. Every method shares that error.", "ωB97M-V": 258.0, "PBE0-D3(BJ)": 258.1, "r²SCAN-D4": 247.5, "ωB97M(2)": 264.7, "CCSD(T)": 258.9}, {"member": "TeMe(SiH3) (Z = Me)", "note": "It's within the check. TeMe has a degenerate ground state, whose spin–orbit lowering (about 22 kJ/mol to first order) is treated only roughly, and may be missed in part or wholly. Every method shares that error.", "ωB97M-V": 252.8, "PBE0-D3(BJ)": 252.4, "r²SCAN-D4": 241.7, "ωB97M(2)": 259.7, "CCSD(T)": 254.3}, {"member": "Te(SiH3)2 (Z = SiH3, silyl)", "note": "It's within the check. Te(SiH3) has a degenerate ground state, whose spin–orbit lowering (about 21 kJ/mol to first order) is treated only roughly, and may be missed in part or wholly. Every method shares that error.", "ωB97M-V": 261.9, "PBE0-D3(BJ)": 261.6, "r²SCAN-D4": 249.5, "ωB97M(2)": 269.1, "CCSD(T)": 263.6}, {"member": "Te(SiH3)Cl (Z = Cl)", "note": "It's within the check. TeCl has a degenerate ground state, whose spin–orbit lowering (about 22 kJ/mol to first order) is treated only roughly, and may be missed in part or wholly. Every method shares that error.", "ωB97M-V": 245.1, "PBE0-D3(BJ)": 243.4, "r²SCAN-D4": 232.1, "ωB97M(2)": 251.0, "CCSD(T)": 246.0}], "agreement": {"margin": 4.0, "all methods": {"on_each_member's_sign": {"agree": 4, "disagree": 0}, "on_each_pair's_order": {"agree": 5, "disagree": 0, "too_close_to_tell": 1}}, "PBE0-D3(BJ) against ωB97M-V": {"on_each_member's_sign": {"agree": 4, "disagree": 0}, "on_each_pair's_order": {"agree": 5, "disagree": 0, "too_close_to_tell": 1}, "mean_difference": -0.575, "mean_absolute_difference_as_percent_of_the_mean_size": 0.2, "mean_absolute_difference_in_changes_between_members_as_percent_of_their_mean_size": 9.9}, "r²SCAN-D4 against ωB97M-V": {"on_each_member's_sign": {"agree": 4, "disagree": 0}, "on_each_pair's_order": {"agree": 5, "disagree": 0, "too_close_to_tell": 1}, "mean_difference": -11.8, "mean_absolute_difference_as_percent_of_the_mean_size": 4.6, "mean_absolute_difference_in_changes_between_members_as_percent_of_their_mean_size": 15.8}, "ωB97M(2) against ωB97M-V": {"on_each_member's_sign": {"agree": 4, "disagree": 0}, "on_each_pair's_order": {"agree": 5, "disagree": 0, "too_close_to_tell": 1}, "mean_difference": 6.68, "mean_absolute_difference_as_percent_of_the_mean_size": 2.6, "mean_absolute_difference_in_changes_between_members_as_percent_of_their_mean_size": 7.4}, "CCSD(T) against ωB97M-V": {"on_each_member's_sign": {"agree": 4, "disagree": 0}, "on_each_pair's_order": {"agree": 5, "disagree": 0, "too_close_to_tell": 1}, "mean_difference": 1.25, "mean_absolute_difference_as_percent_of_the_mean_size": 0.5, "mean_absolute_difference_in_changes_between_members_as_percent_of_their_mean_size": 5.4}}}, {"quantity": "the length of the bond that breaks, in Å", "methods_and_checks": ["Relaxed in PBE0-D3(BJ), in the DFT code. On 33 measured gas-phase bond lengths, PBE0-D3(BJ) is off by a mean of 0.009 Å (0.5%), and passes the marks that were set beforehand."], "members": [{"member": "TeH(SiH3) (Z = H)", "PBE0-D3(BJ)": 2.495}, {"member": "TeMe(SiH3) (Z = Me)", "PBE0-D3(BJ)": 2.484}, {"member": "Te(SiH3)2 (Z = SiH3, silyl)", "PBE0-D3(BJ)": 2.493}, {"member": "Te(SiH3)Cl (Z = Cl)", "PBE0-D3(BJ)": 2.498}]}]}